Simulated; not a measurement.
{"formula": "CaFeSbO5", "space_group": "C2/c", "property": "lattice thermal conductivity", "of": {"temperature_K": 300}, "method": {"name": "harmonic phonons by finite displacements in r²SCAN+U", "program": "Our DFT code for the forces and phonopy 4.13 for the interpolation, with our own scripts for the force constants and sums", "known_error": "In our tests of r²SCAN, 11 of 136 crystals with a measured structure had an imaginary mode, and in 7 crystals whose lowest mode was at 20i to 73i cm⁻¹, VASP's lay within 9 cm⁻¹ of it."}, "notes": ["Wavevectors q are in the reciprocal axes of the conventional cell. After ≡ comes the shortest equivalent one.", "The values leave out spin–orbit coupling.", "The remaining notes are on the crystal's structure and ground state.", "In our tests on oxides, the gap in r²SCAN with a U missed measured ones by 0.5 eV on average, and was about as often too wide as too narrow.", "r²SCAN+U can choose the wrong magnetic order, or give one to a crystal that really has none."], "values": {"conductivity_W_per_m_K": null}, "structure": {"cell": {"a": 6.744, "b": 9.213, "c": 7.348, "beta": 113.82}, "sites": [["Ca", "4e", 0, 0.3315, 0.25], ["Fe", "4e", 0, 0.6838, 0.25], ["Sb", "4a", 0, 0, 0], ["O", "4e", 0, 0.078, 0.25], ["O", "8f", 0.106, 0.1984, 0.6019], ["O", "8f", 0.1929, 0.4495, 0.9229]], "relaxed_in": "r²SCAN+U (U = 2.5 eV on Fe)", "starting_structure": "a calculated one from the Alexandria database"}, "ground_state": {"method": "r²SCAN+U", "program": "our DFT code", "energy_above_hull_meV_per_atom": 42, "magnetic_order": "antiferromagnetic"}, "notes_on_the_results": {"notes": ["No conductivity was calculated, since the Boltzmann equation needs every phonon to be real.", "There are imaginary modes at 1 of the 6 wavevectors that were calculated. The lowest calculated mode is 38i cm⁻¹ at the zone-boundary point q = (1, 0, 0) ≡ (0, 1, 0). It has 66% of its kinetic energy on Ca, 23% on O and 10% on Fe, and moves the atoms mostly along c. Ca moves furthest. So the crystal would distort at 0 K, unless zero-point motion prevents it. Heat can make such a structure stable, which harmonic phonons can't show."]}, "run_times": {"this_property": ["Our DFT code, r²SCAN+U single point, 122 runs (spin-polarised): from 21 s (32 atoms, 48 k-points) to 52 s (64 atoms, 24 k-points) on 16 vCPUs, summing to 76 min.", "Our DFT code, PBEsol+U single point (32 atoms, 24 k-points, spin-polarised): 22 s on 4 vCPUs (Intel Xeon 6975P-C).", "Our DFT code, PBEsol+U single point (32 atoms, 96 k-points, spin-polarised): 18 s on 16 vCPUs (AMD EPYC).", "Our DFT code, PBEsol+U relaxation (32 atoms, 24 k-points, spin-polarised, 5 steps): 24 s on 4 vCPUs (Intel Xeon 6975P-C).", "Our DFT code, PBEsol+U single point with band energies (32 atoms, 96 k-points, bands at 70 k-points, spin-polarised): 49 s on 16 vCPUs (Intel Xeon).", "Our DFT code, PBEsol+U single point with band energies (32 atoms, 96 k-points, bands at 5 k-points, spin-polarised): 53 s on 4 vCPUs (Intel Xeon Platinum 8488C).", "Our DFT code, PBEsol+U DFPT permittivity and Born charges with their ground state (32 atoms, 40 k-points, further k-points of its own for the field's response, spin-polarised): 79 s on 16 vCPUs (AMD EPYC).", "phonopy, phonon spectrum and thermal properties from given force constants (16 atoms): 6 s on 4 vCPUs (AMD EPYC).", "phonopy, phonon density of states from given force constants (16 atoms): 4 s on 4 vCPUs (AMD EPYC).", "Together these used 21 vCPU-hours."]}}